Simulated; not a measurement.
{"formula": "Na5B2P3O13", "space_group": "P2_1", "property": "orbital make-up of the electronic states", "method": {"name": "r²SCAN, with Löwdin's projections of the states", "program": "our DFT code", "known_error": "In our tests on 61 crystals, our DFT code and VASP agreed within 0.05 eV on a centre and 1 point on a share nine times in ten, but another choice of orbitals often changes a share by 10 to 60% of itself, and typically moves a centre by 0.1 eV, or by 0.3 for an early metal's d and 0.7 for a metal's p."}, "notes": ["Our DFT code projects the states on free atoms' orbitals, made orthogonal by Löwdin's method, and our own script averages over energy, so counts and shares are approximate.", "A shell's centre is the mean energy of the middle 80% of its filled states, over all its element's atoms, and its marks are the means around their 10% and 90% points. Its count includes its share of the bonds, so a formally empty shell has one too.", "What a shell has below the lowest energy that is counted, as in the 2s bands of N, O and F, is left out, so its count can be short.", "Energies are from the valence-band top, and states are counted down to −12 eV. A shell may have gaps between its marks, so its centre is a mean and needn't be a level. Weight in a distant band can pull a mark far out, and the centre too.", "The shares of the highest filled and the lowest empty state are means over any states that are degenerate with them. Those within 0.3 eV can differ, since a flatter band nearby can outweigh that state.", "The remaining notes are on the crystal's structure and ground state.", "The gap in r²SCAN is typically 20 to 30% too narrow, by our tests."], "caution": "Some of these results are doubtful; see the notes after them.", "structure": {"cell": {"a": 6.696, "b": 11.555, "c": 7.643, "beta": 114.98}, "sites": [["Na", "2a", 0.0233, -0.0014, 0.4842], ["Na", "2a", 0.1183, 0.7674, 0.2779], ["Na", "2a", 0.1454, 0.2786, 0.2669], ["Na", "2a", 0.4028, 0.404, 0.9568], ["Na", "2a", 0.4488, 0.5, 0.4899], ["B", "2a", 0.2874, 0.6829, 0.0003], ["B", "2a", 0.3685, 0.1321, 0.0068], ["P", "2a", 0.0015, 0.0175, 0.9911], ["P", "2a", 0.3434, 0.7483, 0.6926], ["P", "2a", 0.3415, 0.2297, 0.6764], ["O", "2a", 0.0174, 0.4433, 0.8545], ["O", "2a", 0.0747, 0.6467, 0.9933], ["O", "2a", 0.1234, 0.4747, 0.2121], ["O", "2a", 0.2338, 0.7684, 0.8384], ["O", "2a", 0.2359, 0.1914, 0.8188], ["O", "2a", 0.2419, 0.647, 0.5611], ["O", "2a", 0.2535, 0.0343, 0.0403], ["O", "2a", 0.2489, 0.3473, 0.5962], ["O", "2a", 0.3065, 0.1386, 0.5263], ["O", "2a", 0.3359, 0.8605, 0.5895], ["O", "2a", 0.4063, 0.7495, 0.1849], ["O", "2a", 0.4079, 0.2235, 0.1604], ["O", "2a", 0.4257, 0.5932, 0.9876]], "relaxed_in": "r²SCAN", "starting_structure": "a measured one from the Crystallography Open Database"}, "values": {"filled_shells": {"B 2p": {"electrons_per_atom": 1.1, "centre_eV": -6.27, "lower_mark_eV": -8.6, "upper_mark_eV": -2.9}, "P 3p": {"electrons_per_atom": 1.1, "centre_eV": -4.98, "lower_mark_eV": -8.1, "upper_mark_eV": -2.1}, "O 2p": {"electrons_per_atom": 5.0, "centre_eV": -2.74, "lower_mark_eV": -6.9, "upper_mark_eV": -0.4}}, "shares_within_0.3_eV_of_the_valence_band_top_percent": {"O 2p": 98, "the rest": 1}, "shares_within_0.3_eV_of_the_conduction_band_bottom_percent": {"O 2p": 3, "P 3p": 1, "the rest": 97}, "shares_of_the_highest_filled_state_percent": {"O 2p": 99, "the rest": 1}, "shares_of_the_lowest_empty_state_percent": {"O 2p": 1, "the rest": 99}}, "ground_state": {"method": "r²SCAN", "program": "our DFT code", "energy_above_hull_meV_per_atom": 0, "magnetic_order": "none"}, "notes_on_the_results": {"notes": ["The rest of the states lies in shells that aren't named, such as most elements' outer s, or in no orbital, as between the atoms. At the conduction-band bottom it is so large that the named shells are a poor description. Most metals' empty p shells aren't projected on, so their neighbours' counts and shares take in part of that weight."]}, "run_times": {"this_property": ["Our DFT code, r²SCAN single point with density of states (46 atoms, 48 k-points, 360-point k-mesh for the density of states): 3.3 min on 16 vCPUs (AMD EPYC)."]}}